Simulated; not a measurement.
{"material": "amorphous Sb₁₆Se₄₉S₃₀Te₅", "family": "selector and phase-change alloys", "design": {"base": "Se", "second": "Sb", "second_percent": 16, "third": "S", "third_percent": 30, "fourth": "Te", "fourth_percent": 5}, "nominal_atomic_percent": {"S": 30.0, "Sb": 16.0, "Se": 49.0, "Te": 5.0}, "method": "One cell of this glass. A learned potential (a NEP) made a melt of about 100 atoms at 1400 K. The DFT code then cooled it on r²SCAN+rVV10's own forces, from 1200 to 300 K at 14 K/ps under 0.3 GPa, at Γ, with large-core PAW datasets, a cutoff of 300 eV, a smearing of 0.15 eV, steps of 7 fs and a loose convergence of the electrons. It then relaxed the atoms and the volume at 0 K, with its usual datasets. One cell's values scatter about the glass's. The load was chosen to bring six trial glasses near their measured densities when a learned potential cooled them. So fast a quench leaves more disorder than a real glass has, and the composition may really crystallise or unmix. The DFT code calculated the cells in r²SCAN+rVV10 at Γ, without spin. A cell counts as relaxed if no force is over 0.15 eV/Å. A learned potential proposes how the ions follow a strain or a field, and directions in which it slides are pinned. That can leave one cell's modulus a fifth too high. The moduli are Voigt's averages, an upper bound. Neighbours are counted within 0.4 Å of the sum of their covalent radii but not across four-membered rings, and their means are over the atoms. The mean bond length averages each kind of bond's median. The formation energy is from the elements' crystals, in the same build and at the same cutoff but on their own k-meshes, with no correction. The electrons' responses are plain r²SCAN's. ε∞ and the Born charges are by perturbation theory, on a shifted 2×2×2 mesh. The spectrum is the DFT code's, of independent electrons on a 2×2×2 mesh, with the empty bands raised by HSE06's shift. Tauc's line is fitted where α is 100,000 to 400,000 per cm. The index is at 1550 nm, from that spectrum alone. The index leaves out the defects' absorption, below the Tauc gap or under 0.25 eV in r²SCAN. From that cut up to the foot of the range of Tauc's fit, or to 0.2 eV above the cut if that is higher, ε₂ is capped by a curve of Tauc's form, (1 − cut/E)², which is scaled to meet the spectrum there, so that ε₂ falls to zero with no step. That shape is a choice. The cut, and the share of ε₂ that the cap keeps, are the whole glass's. A nearly gapless cell's index can be a fifth from the others'. In plain r²SCAN this cell's gap is 1.20 eV at Γ, but 1.11 eV on the spectrum's mesh, so a gap at Γ overstates its band gap.", "check_against_measurements": "None of these values has been checked against measurements.", "atoms_in_the_cell": {"S": 30, "Sb": 16, "Se": 49, "Te": 5}, "density_g_per_cm3": 4.133, "youngs_modulus_gpa": null, "mean_coordination": 2.18, "mean_bond_length_angstrom": 2.426, "formation_energy_ev_per_atom": -0.011, "static_dielectric_constant": 12.721, "refractive_index": 2.783, "tauc_gap_ev": 1.432, "bulk_modulus_gpa": null, "shear_modulus_gpa": null, "electronic_dielectric_constant": 7.921, "hse06_gap_between_levels_at_gamma_ev": 1.653, "failures": [], "structure_relaxed_by_dft": {"cubic_cell_side_angstrom": 14.39, "positions_angstrom": {"S": [[3.453, 9.034, 12.173], [8.358, 4.903, 1.847], [12.749, 5.351, 12.473], [7.727, 4.174, 9.905], [7.02, 3.618, 2.612], [0.619, 10.138, 5.338], [4.897, 2.293, 11.122], [13.859, 2.806, 2.958], [12.977, 6.712, 2.112], [3.475, 7.651, 3.604], [13.111, 4.218, 14.146], [11.999, 13.504, 8.876], [5.004, 7.838, 12.852], [14.014, 2.894, 7.672], [10.232, 7.988, 10.067], [5.8, 14.296, 13.915], [7.721, 12.153, 4.176], [2.559, 4.962, 9.09], [6.973, 0.864, 8.831], [1.948, 12.743, 7.761], [4.441, 13.009, 3.05], [13.845, 10.845, 14.379], [5.717, 4.706, 3.893], [9.684, 1.083, 6.173], [8.571, 11.869, 13.954], [0.903, 7.434, 13.716], [2.294, 11.028, 4.489], [1.842, 7.811, 11.884], [5.367, 11.819, 6.953], [1.92, 3.279, 13.393]], "Sb": [[8.123, 14.084, 12.887], [7.931, 6.151, 8.355], [7.614, 12.759, 6.558], [12.174, 13.021, 0.522], [2.541, 1.041, 12.472], [6.618, 14.072, 3.137], [4.239, 13.635, 8.109], [4.12, 8.2, 1.161], [13.088, 8.538, 13.469], [1.139, 1.576, 4.337], [14.244, 3.186, 10.146], [13.589, 9.705, 3.373], [7.788, 8.283, 14.381], [5.844, 3.107, 8.862], [3.027, 0.077, 1.634], [13.616, 13.979, 11.356]], "Se": [[7.238, 8.94, 7.051], [9.568, 6.793, 11.856], [12.924, 13.197, 5.276], [4.943, 12.298, 13.617], [12.216, 1.85, 11.021], [0.811, 5.061, 4.743], [3.92, 5.545, 1.151], [10.083, 7.171, 4.591], [12.361, 7.092, 5.293], [9.771, 9.114, 3.305], [10.944, 1.459, 0.818], [1.721, 11.988, 11.4], [12.03, 3.867, 7.35], [3.072, 2.394, 2.826], [0.296, 0.326, 13.647], [10.173, 8.415, 1.107], [9.807, 12.211, 1.361], [11.827, 11.603, 3.938], [8.416, 4.637, 6.249], [10.729, 4.736, 11.731], [12.424, 7.798, 7.475], [0.919, 13.778, 2.978], [9.794, 13.363, 9.358], [4.323, 12.341, 11.342], [13.497, 9.217, 11.008], [12.025, 2.533, 4.133], [11.44, 12.89, 12.484], [5.403, 6.249, 7.564], [6.316, 8.909, 9.404], [0.932, 10.685, 1.652], [8.967, 10.44, 7.089], [5.72, 3.488, 12.738], [6.497, 8.651, 2.14], [7.078, 6.073, 4.867], [6.902, 12.553, 10.553], [11.811, 4.95, 1.347], [1.115, 6.439, 8.214], [8.667, 1.583, 0.363], [6.242, 1.091, 5.405], [1.554, 1.199, 10.027], [11.757, 5.73, 8.681], [0.643, 6.067, 2.611], [7.679, 5.629, 14.226], [11.037, 0.661, 3.069], [4.32, 6.115, 9.716], [1.952, 6.743, 6.062], [2.027, 11.111, 9.243], [4.018, 0.945, 6.089], [11.205, 9.829, 10.848]], "Te": [[3.605, 5.026, 13.081], [9.352, 1.39, 8.393], [12.912, 11.842, 7.42], [4.151, 9.521, 4.931], [7.834, 10.233, 10.841]]}}, "notes_on_the_results": {"why_null": "Values of youngs_modulus_gpa, bulk_modulus_gpa and shear_modulus_gpa that aren't known to be sound are left out."}, "run_times": ["melt and quench on a learned NEP in LAMMPS, and an anneal on PET-MAD-S 1.6, of which only 4 hot melts are used here, 6 runs (100 atoms): 827 to 1,364 s each on 4 vCPUs (AMD EPYC, Intel Xeon).", "r²SCAN+rVV10 dynamics in the DFT code, for one of a quench's four stages, 16 runs (100 atoms): 258 to 450 s each on one H100.", "r²SCAN+rVV10 relaxation, 4 runs (100 atoms): 101 to 176 s each on 8 vCPUs (AMD EPYC).", "r²SCAN optical spectrum and HSE06 levels in the DFT code, 4 runs (100 atoms): 99 to 304 s each on 16 vCPUs (AMD EPYC, Intel Xeon).", "r²SCAN+rVV10 elastic constants in the DFT code, with the ions' moves proposed by the learned potential PET-MAD-S 1.6, 4 runs (100 atoms): 362 to 584 s each on 16 vCPUs (AMD EPYC, Intel Xeon).", "r²SCAN response to a field in the DFT code, 4 runs (100 atoms): 19 to 26 s each on one H100.", "r²SCAN+rVV10 force constants in the DFT code, along moves proposed by the learned potential PET-MAD-S 1.6, 4 runs (100 atoms): 187 to 525 s each on 16 vCPUs (AMD EPYC, Intel Xeon)."]}